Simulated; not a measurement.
{"formula": "Ru2NbSn", "space_group": "I4/mmm", "property": "plasma frequency and Fermi velocity", "method": {"name": "r²SCAN", "program": "The DFT code and BoltzTraP2 26.3.1", "known_error": "In our tests on 28 metals, its plasma frequencies missed the measured ones by 13% in the median and were mostly too high, most of all in the magnets Fe and FeSn, at 1.7 and 2.6 times the measured."}, "notes": ["BoltzTraP2 interpolated the bands from 288 irreducible k-points. The sums over the Fermi surface are at 300 K, without spin–orbit coupling. The plasma frequency is Drude's, unscreened. All electrons are taken to have one mean free path λ, which isn't calculated. Correlations that make electrons heavier are left out."], "structure": {"cell": {"a": 4.299, "c": 6.94}, "sites": [["Ru", "4d", 0, 0.5, 0.25], ["Nb", "2a", 0, 0, 0], ["Sn", "2b", 0, 0, 0.5]], "relaxed_in": "r²SCAN", "starting_structure": "a calculated one from the Open Quantum Materials Database"}, "values": {"plasma_frequency_eV": 4.01, "rms_fermi_velocity_1e5_m_per_s": 4.87, "resistivity_times_mean_free_path_1e-16_ohm_m2": 15.1, "lowest_plasma_frequency_eV": 2.08, "highest_plasma_frequency_eV": 6.28, "resistivity_times_mean_free_path_along_best_axis_1e-16_ohm_m2": 6.14, "resistivity_times_mean_free_path_along_worst_axis_1e-16_ohm_m2": 55.7}, "ground_state": {"method": "r²SCAN", "program": "dft", "energy_above_hull_meV_per_atom": 21, "magnetic_order": "none"}, "notes_on_the_results": {"notes": ["The plasma frequency is 2.08 eV in the ab plane and 6.28 along c, with a root mean square of 4.01. On their own k-mesh, these sums have 0.42 states per eV and atom at the Fermi level.", "The resistivity times λ is 55.7 × 10⁻¹⁶ Ω m² in the ab plane and 6.14 along c, with a harmonic mean of 15.1."]}, "run_times": {"this_property": ["r²SCAN single point with band energies, 3 runs (4 atoms, 9×9×9 k-mesh): from 8 s (bands at 114 k-points) to 11 s (bands at 320 k-points) on 4 vCPUs (AMD EPYC), summing to 29 s.", "BoltzTraP2, band interpolation and Boltzmann transport, 2 runs (4 atoms, 5 bands): 4 s (114 irreducible k-points) and 5 s (288 irreducible k-points) on 4 vCPUs (AMD EPYC).", "Together these used 2.5 vCPU-minutes."]}}